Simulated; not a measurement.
{"formula": "ZnTa2O6", "space_group": "C2/m", "property": "Seebeck coefficient against doping and temperature", "of": {"carriers": "holes"}, "method": {"name": "Boltzmann equation at a constant relaxation time, on r²SCAN's bands with spin–orbit coupling", "program": "The DFT code and BoltzTraP2 26.3.1", "known_error": "In our only tests with gaps over 1 eV in r²SCAN, on three oxides and TiCoSb, whose gaps reach 2.2 eV, it fell short of all 14 measured coefficients, typically by a third."}, "notes": ["BoltzTraP2 interpolated the bands from 372 k-points that symmetry leaves distinct, and misses further points near the edges by about 1 meV.", "Each mass is that of one parabolic band with as many holes and the same conductivity or Seebeck coefficient.", "The values without an axis are for grains of all orientations side by side. In so low a symmetry the axes are the conductivity's principal ones, which are found anew at each doping and temperature.", "While one sign of carrier conducts, the coefficient depends on how the relaxation time changes with energy, and not on its length. The second set of values has scattering in proportion to the density of states, which in doped crystals missed measurements by more, nearly always falling short, and sometimes had the wrong sign.", "Doping only moves the Fermi level in the static crystal's bands, which is crude at 10²¹ per cm³. Phonon drag and polarons are left out, and whether the crystal can be so doped or so heated isn't calculated.", "The remaining notes are on the crystal's structure and ground state.", "In a wide-gap oxide of Ti, V, Nb, Ta, Mo or W, the gap in r²SCAN is typically 0 to 15% below the measured edge of absorption, by our tests."], "caution": "Some of these results are doubtful; see the notes after them.", "structure": {"cell": {"a": 9.814, "b": 3.78, "c": 6.5, "beta": 114.23}, "sites": [["Zn", "2a", 0, 0, 0], ["Ta", "4i", 0.1822, 0, 0.6461], ["O", "4i", 0.012, 0, 0.7088], ["O", "4i", 0.3035, 0, 0.431], ["O", "4i", 0.3444, 0, 0.9103]], "relaxed_in": "r²SCAN", "starting_structure": "a guess, made by putting other elements into a known structure and scaling its cell"}, "values": {"net_doping_per_cm3": [1e+18, 1e+19, 1e+20, 1e+21], "seebeck_coefficient_microvolt_per_K": {"300 K": [691, 493, 297, 117], "600 K": [765, 566, 369, 175], "900 K": [799, 601, 403, 205]}, "seebeck_coefficient_with_scattering_by_density_of_states_microvolt_per_K": {"300 K": [637, 439, 248, 86], "600 K": [726, 527, 330, 143], "900 K": [768, 570, 372, 178]}, "seebeck_coefficient_by_axis_microvolt_per_K": {"best conducting": {"300 K": [695, 496, 300, 120], "600 K": [766, 567, 369, 174], "900 K": [795, 597, 398, 199]}, "second": {"300 K": [688, 490, 294, 107], "600 K": [753, 554, 356, 161], "900 K": [790, 592, 394, 197]}, "third": {"300 K": [680, 482, 287, 121], "600 K": [778, 580, 383, 196], "900 K": [827, 628, 431, 237]}}, "conductivity_over_relaxation_time_1e18_per_ohm_m_s": {"300 K": [0.014, 0.14, 1.4, 13], "600 K": [0.012, 0.12, 1.2, 11], "900 K": [0.01, 0.1, 1.0, 9.5]}, "conductivity_over_relaxation_time_by_axis_1e18_per_ohm_m_s": {"best conducting": {"300 K": [0.026, 0.26, 2.6, 25], "600 K": [0.023, 0.23, 2.3, 22], "900 K": [0.02, 0.2, 1.9, 18]}, "second": {"300 K": [0.0091, 0.091, 0.91, 8.3], "600 K": [0.0074, 0.074, 0.74, 6.7], "900 K": [0.006, 0.06, 0.6, 5.5]}, "third": {"300 K": [0.0061, 0.061, 0.6, 5.2], "600 K": [0.0053, 0.053, 0.53, 5.1], "900 K": [0.005, 0.05, 0.5, 4.9]}}, "fermi_level_below_the_valence_band_top_eV": {"300 K": [-0.14, -0.08, -0.02, 0.07], "600 K": [-0.34, -0.22, -0.1, 0.04], "900 K": [-0.56, -0.38, -0.2, -0.01]}, "conductivity_mass_in_electron_masses": {"300 K": [2.0, 2.0, 2.1, 2.2], "600 K": [2.4, 2.4, 2.4, 2.5], "900 K": [2.8, 2.8, 2.8, 3.0]}, "seebeck_mass_in_electron_masses": {"300 K": [4.6, 4.6, 4.6, 4.4], "600 K": [4.1, 4.1, 4.1, 3.8], "900 K": [3.6, 3.6, 3.5, 3.3]}, "highest_power_factor_over_relaxation_time_1e10_W_per_m_K2_s": {"300 K": 19, "600 K": 34, "900 K": 40}, "doping_at_that_power_factor_per_cm3": {"300 K": 6e+20, "600 K": 1e+21, "900 K": 1e+21}, "seebeck_coefficient_at_that_power_factor_microvolt_per_K": {"300 K": 156, "600 K": 175, "900 K": 205}, "gap_of_these_bands_eV": 4.41}, "ground_state": {"method": "r²SCAN", "program": "dft", "energy_above_hull_meV_per_atom": 78, "magnetic_order": "none"}, "notes_on_the_results": {"notes": ["The bands have a gap of 4.41 eV, against a gap of 4.44 eV without spin–orbit coupling.", "Within 0.3 eV of their top, the valence bands have maxima at the zone-boundary point k = (0.5, 0.5, −0.5) (2 valleys) and at the zone-boundary point k = (1, 0, −0.5) (one valley, 0.01 eV lower). Here k is in the reciprocal axes of the conventional cell. Valleys with a barrier of under 15 meV between them count as one.", "The highest power factor is sought among the dopings of 10¹⁷ to 10²¹ per cm³ that give the coefficient the carriers' own sign, and leave the Fermi level within 0.5 eV of the gap. At 600 and 900 K it is still rising at one of those limits.", "The remaining notes are on the crystal's structure and ground state.", "The crystal lies 78 meV per atom above another structure of this formula, a measured one (COD 2002311) in space group Pbcn."]}, "run_times": {"this_property": ["r²SCAN+SOC single point with band energies, 2 runs (9 atoms, 100 k-points): 17 s (bands at 303 k-points) and 18 s (bands at 109 k-points) on 16 vCPUs (Intel Xeon).", "BoltzTraP2, band interpolation and Boltzmann transport (9 atoms, 10 bands, 372 irreducible k-points): 6 s on 4 vCPUs (AMD EPYC).", "BoltzTraP2, band interpolation and search for valleys (9 atoms, 10 bands, 372 irreducible k-points): 3 s on 4 vCPUs (AMD EPYC).", "Together these used 9.9 vCPU-minutes."]}}